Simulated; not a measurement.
{"series": "Si on B in cubic BN", "what_changes": "the dopant's concentration, and with it the shape of its ordered array", "about": "These values are gathered from the members' own records, and the series may have further members that aren't given here. A pair of members is compared in the methods that have both. The methods disagree on it if two put it in opposite orders, each by more than any stated margin, and it's otherwise too close to tell if one is within that margin. Signs are counted likewise. A percentage is null where the mean size is within the margin. Agreement between methods doesn't show that they're right.", "quantities": [{"quantity": "free electrons for each dopant, with holes negative", "methods_and_checks": ["Plane-wave PAW calculations in VASP 6.6.1 (our patched build) of ordered supercells with the undoped lattice, on r²SCAN's structures (with rVV10 in a layered host), with no spin–orbit coupling. Our own script unfolds their bands onto the host's."], "members": [{"member": "1.56% of the B sites (1.3×10²¹ cm⁻³)", "HSE06": 1.0, "r²SCAN": 1.0, "TASK": 1.0, "LAK": 1.0}, {"member": "3.12% of the B sites (2.7×10²¹ cm⁻³)", "HSE06": 1.0, "r²SCAN": 1.0, "TASK": 1.0, "LAK": 1.0}, {"member": "6.25% of the B sites (5.3×10²¹ cm⁻³)", "note": "In HSE06, r²SCAN, TASK and LAK its effect on the Fermi level is uncertain.", "HSE06": 1.0, "r²SCAN": 1.0, "TASK": 1.0, "LAK": 1.0}], "agreement": {"margin": 0.15, "all methods": {"on_each_member's_sign": {"agree": 3, "disagree": 0}, "on_each_pair's_order": {"agree": 0, "disagree": 0, "too_close_to_tell": 3}}, "r²SCAN against HSE06": {"on_each_member's_sign": {"agree": 3, "disagree": 0}, "on_each_pair's_order": {"agree": 0, "disagree": 0, "too_close_to_tell": 3}, "mean_difference": 0.0, "mean_absolute_difference_as_percent_of_the_mean_size": 0.0, "mean_absolute_difference_in_changes_between_members_as_percent_of_their_mean_size": null}, "TASK against HSE06": {"on_each_member's_sign": {"agree": 3, "disagree": 0}, "on_each_pair's_order": {"agree": 0, "disagree": 0, "too_close_to_tell": 3}, "mean_difference": 0.0, "mean_absolute_difference_as_percent_of_the_mean_size": 0.0, "mean_absolute_difference_in_changes_between_members_as_percent_of_their_mean_size": null}, "LAK against HSE06": {"on_each_member's_sign": {"agree": 3, "disagree": 0}, "on_each_pair's_order": {"agree": 0, "disagree": 0, "too_close_to_tell": 3}, "mean_difference": 0.0, "mean_absolute_difference_as_percent_of_the_mean_size": 0.0, "mean_absolute_difference_in_changes_between_members_as_percent_of_their_mean_size": null}}}, {"quantity": "the change in the gap between the host's band edges, at the undoped lattice, in eV", "methods_and_checks": ["Plane-wave PAW calculations in VASP 6.6.1 (our patched build) of ordered supercells with the undoped lattice, on r²SCAN's structures (with rVV10 in a layered host), with no spin–orbit coupling. Our own script unfolds their bands onto the host's. None of these functionals has the carriers' dynamical screening, which narrows a real doped crystal's gap, and only the hybrid has part of their exchange. The gap's narrowing by carriers missed our check: for Si in β-Ga₂O₃ and Zn in GaAs, HSE06 gave only about 12% of that inferred from measurements, and the meta-GGAs about 5%. For 11 isovalent dopants in tetrahedral hosts and In₂O₃, HSE06's change of gap, with the lattice free, always had the measured sign, and a median error of 0.02 eV, or 18% (15 to 34% in the meta-GGAs). It missed our check on the differences between one host's dopants. The array's shape matters. For 147 dopants in two shapes of cell, scaled to one concentration, r²SCAN's change of gap differed by a median of 0.012 eV (28% of it), and for one in ten by over 0.04 eV, or more than its own size. The edges are the host's own, at Γ and at X, and each is the mean of any states that the dopant splits, at one k-point of the cell. Its own states, a split-off one or another valley may lie further into the gap."], "members": [{"member": "1.56% of the B sites (1.3×10²¹ cm⁻³)", "HSE06": -0.179, "r²SCAN": -0.123, "TASK": -0.143, "LAK": -0.145}, {"member": "3.12% of the B sites (2.7×10²¹ cm⁻³)", "HSE06": -0.285, "r²SCAN": -0.183, "TASK": -0.223, "LAK": -0.224}, {"member": "6.25% of the B sites (5.3×10²¹ cm⁻³)", "note": "In HSE06, r²SCAN, TASK and LAK its effect on the Fermi level is uncertain.", "HSE06": -0.465, "r²SCAN": -0.305, "TASK": -0.385, "LAK": -0.387}], "agreement": {"margin": 0.01, "all methods": {"on_each_member's_sign": {"agree": 3, "disagree": 0}, "on_each_pair's_order": {"agree": 3, "disagree": 0}}, "r²SCAN against HSE06": {"on_each_member's_sign": {"agree": 3, "disagree": 0}, "on_each_pair's_order": {"agree": 3, "disagree": 0}, "mean_difference": 0.106, "mean_absolute_difference_as_percent_of_the_mean_size": 34.2, "mean_absolute_difference_in_changes_between_members_as_percent_of_their_mean_size": 36.4}, "TASK against HSE06": {"on_each_member's_sign": {"agree": 3, "disagree": 0}, "on_each_pair's_order": {"agree": 3, "disagree": 0}, "mean_difference": 0.0593, "mean_absolute_difference_as_percent_of_the_mean_size": 19.2, "mean_absolute_difference_in_changes_between_members_as_percent_of_their_mean_size": 15.4}, "LAK against HSE06": {"on_each_member's_sign": {"agree": 3, "disagree": 0}, "on_each_pair's_order": {"agree": 3, "disagree": 0}, "mean_difference": 0.0577, "mean_absolute_difference_as_percent_of_the_mean_size": 18.6, "mean_absolute_difference_in_changes_between_members_as_percent_of_their_mean_size": 15.4}}}, {"quantity": "the change in the gap once the lattice is free, in eV", "methods_and_checks": ["Plane-wave PAW calculations in VASP 6.6.1 (our patched build) of ordered supercells with the undoped lattice, on r²SCAN's structures (with rVV10 in a layered host), with no spin–orbit coupling. Our own script unfolds their bands onto the host's. None of these functionals has the carriers' dynamical screening, which narrows a real doped crystal's gap, and only the hybrid has part of their exchange. The gap's narrowing by carriers missed our check: for Si in β-Ga₂O₃ and Zn in GaAs, HSE06 gave only about 12% of that inferred from measurements, and the meta-GGAs about 5%. For 11 isovalent dopants in tetrahedral hosts and In₂O₃, HSE06's change of gap, with the lattice free, always had the measured sign, and a median error of 0.02 eV, or 18% (15 to 34% in the meta-GGAs). It missed our check on the differences between one host's dopants. The array's shape matters. For 147 dopants in two shapes of cell, scaled to one concentration, r²SCAN's change of gap differed by a median of 0.012 eV (28% of it), and for one in ten by over 0.04 eV, or more than its own size. The edges are the host's own, at Γ and at X, and each is the mean of any states that the dopant splits, at one k-point of the cell. Its own states, a split-off one or another valley may lie further into the gap. To that is added the undoped host's change of gap, in r²SCAN, under the strain that would free the doped cell."], "members": [{"member": "1.56% of the B sites (1.3×10²¹ cm⁻³)", "HSE06": -0.192, "r²SCAN": -0.136, "TASK": -0.156, "LAK": -0.157}, {"member": "3.12% of the B sites (2.7×10²¹ cm⁻³)", "HSE06": -0.31, "r²SCAN": -0.208, "TASK": -0.249, "LAK": -0.25}, {"member": "6.25% of the B sites (5.3×10²¹ cm⁻³)", "note": "In HSE06, r²SCAN, TASK and LAK its effect on the Fermi level is uncertain.", "HSE06": -0.516, "r²SCAN": -0.356, "TASK": -0.436, "LAK": -0.438}], "agreement": {"margin": 0.01, "all methods": {"on_each_member's_sign": {"agree": 3, "disagree": 0}, "on_each_pair's_order": {"agree": 3, "disagree": 0}}, "r²SCAN against HSE06": {"on_each_member's_sign": {"agree": 3, "disagree": 0}, "on_each_pair's_order": {"agree": 3, "disagree": 0}, "mean_difference": 0.106, "mean_absolute_difference_as_percent_of_the_mean_size": 31.2, "mean_absolute_difference_in_changes_between_members_as_percent_of_their_mean_size": 32.1}, "TASK against HSE06": {"on_each_member's_sign": {"agree": 3, "disagree": 0}, "on_each_pair's_order": {"agree": 3, "disagree": 0}, "mean_difference": 0.059, "mean_absolute_difference_as_percent_of_the_mean_size": 17.4, "mean_absolute_difference_in_changes_between_members_as_percent_of_their_mean_size": 13.6}, "LAK against HSE06": {"on_each_member's_sign": {"agree": 3, "disagree": 0}, "on_each_pair's_order": {"agree": 3, "disagree": 0}, "mean_difference": 0.0577, "mean_absolute_difference_as_percent_of_the_mean_size": 17.0, "mean_absolute_difference_in_changes_between_members_as_percent_of_their_mean_size": 13.3}}}, {"quantity": "the Fermi level's depth into the conduction band, in eV", "methods_and_checks": ["Plane-wave PAW calculations in VASP 6.6.1 (our patched build) of ordered supercells with the undoped lattice, on r²SCAN's structures (with rVV10 in a layered host), with no spin–orbit coupling. Our own script unfolds their bands onto the host's. The rise of the absorption edge, or of the Fermi level over the valence edge, missed our check: for 10 donors in oxides and GaN, HSE06's was always above the measured one, by a median of 0.24 eV, or 82%, and the meta-GGAs' by 0.23 to 0.29 eV. It had the right order in 39 of the 41 pairs of one lab's samples that differ by over 0.05 eV. Between two shapes of cell, for 120 donors and acceptors in r²SCAN, the dopant's effect on the Fermi level differed by a median of 0.006 eV (2% of its depth), and for one in ten by over 0.04 eV (9%). Its effect on the mass differed by under 4% of the mass for nine in ten."], "members": [{"member": "1.56% of the B sites (1.3×10²¹ cm⁻³)", "HSE06": 0.494, "r²SCAN": 0.471, "TASK": 0.501, "LAK": 0.457}, {"member": "3.12% of the B sites (2.7×10²¹ cm⁻³)", "HSE06": 0.774, "r²SCAN": 0.731, "TASK": 0.779, "LAK": 0.712}, {"member": "6.25% of the B sites (5.3×10²¹ cm⁻³)", "note": "In HSE06, r²SCAN, TASK and LAK its effect on the Fermi level is uncertain.", "HSE06": 1.26, "r²SCAN": 1.175, "TASK": 1.254, "LAK": 1.163}], "agreement": {"margin": 0.03, "all methods": {"on_each_member's_sign": {"agree": 3, "disagree": 0}, "on_each_pair's_order": {"agree": 3, "disagree": 0}}, "r²SCAN against HSE06": {"on_each_member's_sign": {"agree": 3, "disagree": 0}, "on_each_pair's_order": {"agree": 3, "disagree": 0}, "mean_difference": -0.0503, "mean_absolute_difference_as_percent_of_the_mean_size": 6.0, "mean_absolute_difference_in_changes_between_members_as_percent_of_their_mean_size": 8.1}, "TASK against HSE06": {"on_each_member's_sign": {"agree": 3, "disagree": 0}, "on_each_pair's_order": {"agree": 3, "disagree": 0}, "mean_difference": 0.002, "mean_absolute_difference_as_percent_of_the_mean_size": 0.7, "mean_absolute_difference_in_changes_between_members_as_percent_of_their_mean_size": 1.7}, "LAK against HSE06": {"on_each_member's_sign": {"agree": 3, "disagree": 0}, "on_each_pair's_order": {"agree": 3, "disagree": 0}, "mean_difference": -0.0653, "mean_absolute_difference_as_percent_of_the_mean_size": 7.8, "mean_absolute_difference_in_changes_between_members_as_percent_of_their_mean_size": 7.8}}}, {"quantity": "the electrons' optical mass, in free electron masses", "methods_and_checks": ["Plane-wave PAW calculations in VASP 6.6.1 (our patched build) of ordered supercells with the undoped lattice, on r²SCAN's structures (with rVV10 in a layered host), with no spin–orbit coupling. Our own script unfolds their bands onto the host's. The masses missed our check against measured plasma energies: for 10 pairs of host and dopant, HSE06's median error was 32%, and the meta-GGAs' 19 to 34%. In HSE06, Mo in In₂O₃ got no mass, and counts as a miss. P in Ge was within 1%, Sn in In₂O₃ about 10% too light, C in GaAs 45% too heavy, and Nb in SrTiO₃ 65% too light. Two labs' masses for Al in ZnO themselves differ by a factor of 1.8. Between two shapes of cell, for 120 donors and acceptors in r²SCAN, the dopant's effect on the Fermi level differed by a median of 0.006 eV (2% of its depth), and for one in ten by over 0.04 eV (9%). Its effect on the mass differed by under 4% of the mass for nine in ten."], "members": [{"member": "1.56% of the B sites (1.3×10²¹ cm⁻³)", "HSE06": 0.403, "r²SCAN": 0.42, "TASK": 0.398, "LAK": 0.428}, {"member": "3.12% of the B sites (2.7×10²¹ cm⁻³)", "HSE06": 0.427, "r²SCAN": 0.448, "TASK": 0.424, "LAK": 0.455}, {"member": "6.25% of the B sites (5.3×10²¹ cm⁻³)", "note": "In HSE06, r²SCAN, TASK and LAK its effect on the Fermi level is uncertain.", "HSE06": 0.44, "r²SCAN": 0.466, "TASK": 0.439, "LAK": 0.466}], "agreement": {"margin": 0.04, "all methods": {"on_each_member's_sign": {"agree": 3, "disagree": 0}, "on_each_pair's_order": {"agree": 0, "disagree": 0, "too_close_to_tell": 3}}, "r²SCAN against HSE06": {"on_each_member's_sign": {"agree": 3, "disagree": 0}, "on_each_pair's_order": {"agree": 0, "disagree": 0, "too_close_to_tell": 3}, "mean_difference": 0.0213, "mean_absolute_difference_as_percent_of_the_mean_size": 5.0, "mean_absolute_difference_in_changes_between_members_as_percent_of_their_mean_size": null}, "TASK against HSE06": {"on_each_member's_sign": {"agree": 3, "disagree": 0}, "on_each_pair's_order": {"agree": 0, "disagree": 0, "too_close_to_tell": 3}, "mean_difference": -0.003, "mean_absolute_difference_as_percent_of_the_mean_size": 0.7, "mean_absolute_difference_in_changes_between_members_as_percent_of_their_mean_size": null}, "LAK against HSE06": {"on_each_member's_sign": {"agree": 3, "disagree": 0}, "on_each_pair's_order": {"agree": 0, "disagree": 0, "too_close_to_tell": 3}, "mean_difference": 0.0263, "mean_absolute_difference_as_percent_of_the_mean_size": 6.2, "mean_absolute_difference_in_changes_between_members_as_percent_of_their_mean_size": null}}}, {"quantity": "the electrons' optical mass over that of the undoped host's rigid bands with as many, less one, in %", "methods_and_checks": ["Plane-wave PAW calculations in VASP 6.6.1 (our patched build) of ordered supercells with the undoped lattice, on r²SCAN's structures (with rVV10 in a layered host), with no spin–orbit coupling. Our own script unfolds their bands onto the host's. Between two shapes of cell, for 120 donors and acceptors in r²SCAN, the dopant's effect on the Fermi level differed by a median of 0.006 eV (2% of its depth), and for one in ten by over 0.04 eV (9%). Its effect on the mass differed by under 4% of the mass for nine in ten."], "members": [{"member": "1.56% of the B sites (1.3×10²¹ cm⁻³)", "HSE06": -1.0, "r²SCAN": 1.0, "TASK": 0.0, "LAK": 1.0}, {"member": "3.12% of the B sites (2.7×10²¹ cm⁻³)", "HSE06": -1.0, "r²SCAN": 1.0, "TASK": 1.0, "LAK": 1.0}, {"member": "6.25% of the B sites (5.3×10²¹ cm⁻³)", "note": "In HSE06, r²SCAN, TASK and LAK its effect on the Fermi level is uncertain.", "HSE06": -6.0, "r²SCAN": -3.0, "TASK": -4.0, "LAK": -4.0}], "agreement": {"margin": 8.0, "all methods": {"on_each_member's_sign": {"agree": 0, "disagree": 0, "too_close_to_tell": 3}, "on_each_pair's_order": {"agree": 0, "disagree": 0, "too_close_to_tell": 3}}, "r²SCAN against HSE06": {"on_each_member's_sign": {"agree": 0, "disagree": 0, "too_close_to_tell": 3}, "on_each_pair's_order": {"agree": 0, "disagree": 0, "too_close_to_tell": 3}, "mean_difference": 2.33, "mean_absolute_difference_as_percent_of_the_mean_size": null, "mean_absolute_difference_in_changes_between_members_as_percent_of_their_mean_size": null}, "TASK against HSE06": {"on_each_member's_sign": {"agree": 0, "disagree": 0, "too_close_to_tell": 3}, "on_each_pair's_order": {"agree": 0, "disagree": 0, "too_close_to_tell": 3}, "mean_difference": 1.67, "mean_absolute_difference_as_percent_of_the_mean_size": null, "mean_absolute_difference_in_changes_between_members_as_percent_of_their_mean_size": null}, "LAK against HSE06": {"on_each_member's_sign": {"agree": 0, "disagree": 0, "too_close_to_tell": 3}, "on_each_pair's_order": {"agree": 0, "disagree": 0, "too_close_to_tell": 3}, "mean_difference": 2.0, "mean_absolute_difference_as_percent_of_the_mean_size": null, "mean_absolute_difference_in_changes_between_members_as_percent_of_their_mean_size": null}}}, {"quantity": "the lattice's mean linear strain over the dopants' density, in Å³", "methods_and_checks": ["r²SCAN in VASP 6.6.1 (our patched build): the stress of an ordered supercell, relaxed at the undoped lattice, over the host's stiffness. Against measured lattices, for 17 dopants in Si, Ge, diamond, GaAs, GaSb and two oxides, the median error in the strain over the dopants' density was 0.25 Å³, or 9%, with every sign right, which passed our check. In those oxides, Nb's in SrTiO₃ was 1% too large, and Sn's in In₂O₃ 37% too small. It has no layered host."], "members": [{"member": "1.56% of the B sites (1.3×10²¹ cm⁻³)", "r²SCAN": 2.45}, {"member": "3.12% of the B sites (2.7×10²¹ cm⁻³)", "r²SCAN": 2.45}, {"member": "6.25% of the B sites (5.3×10²¹ cm⁻³)", "note": "In HSE06, r²SCAN, TASK and LAK its effect on the Fermi level is uncertain.", "r²SCAN": 2.44}]}]}